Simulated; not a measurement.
{"formula": "Nb2WSe6", "space_group": "C2/m", "property": "orbital make-up of the electronic states", "method": {"name": "r²SCAN+rVV10, with Löwdin's projections of the states", "program": "our DFT code", "known_error": "In our tests on 61 crystals, our DFT code and VASP agreed within 0.05 eV on a centre and 1 point on a share nine times in ten, but another choice of orbitals often changes a share by 10 to 60% of itself, and typically moves a centre by 0.1 eV, or by 0.3 for an early metal's d and 0.7 for a metal's p."}, "notes": ["Our DFT code projects the states on free atoms' orbitals, made orthogonal by Löwdin's method, and our own script averages over energy, so counts and shares are approximate.", "A shell's centre is the mean energy of the middle 80% of its filled states, over all its element's atoms, and its marks are the means around their 10% and 90% points. Its count includes its share of the bonds, so a formally empty shell has one too.", "Energies are from the Fermi level, and states are counted down to −17 eV. A shell may have gaps between its marks, so its centre is a mean and needn't be a level. Weight in a distant band can pull a mark far out, and the centre too.", "Densities of states are of both spins, and are converged to about 5%, except beside narrow peaks and in dips. Those at the Fermi level are averaged over about 0.1 eV, so beside a steep edge they take in its tail.", "The rest of the states lies in shells that aren't named, such as most elements' outer s, or in no orbital, as between the atoms. Most metals' empty p shells aren't projected on, so their neighbours' counts and shares take in part of that weight.", "These states are calculated without spin–orbit coupling, which would split Se 4p and W 5d."], "values": {"filled_shells": {"Nb 4d": {"electrons_per_atom": 4.1, "centre_eV": null, "lower_mark_eV": null, "upper_mark_eV": -0.7}, "W 5d": {"electrons_per_atom": 5.0, "centre_eV": -2.9, "lower_mark_eV": null, "upper_mark_eV": -0.6}, "Se 4p": {"electrons_per_atom": 4.3, "centre_eV": -3.26, "lower_mark_eV": -5.4, "upper_mark_eV": -1.1}}, "states_at_the_fermi_level_per_eV_per_atom": 0.3, "mean_states_per_eV_per_atom_in_ranges_from_the_fermi_level": {"−1.5 to 0 eV": 0.55, "−0.3 to 0 eV": 0.33, "0 to 0.3 eV": 0.31, "0 to 1.5 eV": 0.39}, "shares_at_the_fermi_level_percent": {"Se 4p": 43, "Nb 4d": 34, "W 5d": 20, "the rest": 3}, "states_at_the_fermi_level_per_eV_per_atom_of_its_element": {"Nb 4d": 0.45, "W 5d": 0.54, "Se 4p": 0.19}}, "structure": {"cell": {"a": 16.404, "b": 3.44, "c": 7.515, "beta": 111.19}, "sites": [["Nb", "4i", 0.3529, 0, 0.7094], ["W", "2a", 0, 0, 0], ["Se", "4i", 0.1678, 0, 0.0619], ["Se", "4i", 0.1731, 0, 0.5689], ["Se", "4i", 0.4895, 0, 0.2483]], "relaxed_in": "r²SCAN+rVV10", "starting_structure": "a calculated one from the Alexandria database"}, "ground_state": {"method": "r²SCAN+rVV10", "program": "our DFT code", "energy_above_hull_meV_per_atom": 88, "magnetic_order": "none"}, "notes_on_the_results": {"notes": ["Part of Nb 4d lies far down, among the s bands, which pull its lower mark down to −8.6 eV, and can pull its centre too, which comes out at −3.14 eV, so neither is given as a value.", "Part of W 5d lies far down, among the s bands, which pull its lower mark down to −7.2 eV, so that isn't given as a value.", "Within 1.5 eV of the Fermi level the density of states, per eV and atom and averaged over about 0.1 eV, is highest (0.91) at −0.95 eV. Within 1.5 eV of the Fermi level it is lowest (0.19) at +0.60 eV."]}, "run_times": {"this_property": ["Our DFT code, r²SCAN+rVV10 single point with density of states (9 atoms, 605 k-points, 4,000-point k-mesh for the density of states): 49 s on 16 vCPUs (AMD EPYC)."]}}